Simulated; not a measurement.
{"formula": "YAg", "space_group": "Pm-3m", "property": "relaxed structure and ground state", "method": {"name": "PBE", "program": "VASP 6.6.1", "in_general": "The crystal is relaxed with density functional theory in VASP, a plane-wave PAW code, using PBE, a GGA functional, with spin. DFT starts from a learned potential's guess (PET-MAD or PET-OMat) where that lies near the starting structure, and from the starting structure too where the guess goes far. A few collinear magnetic orders are tried wherever a moment survives, and the relaxation keeps the starting symmetry unless such an order lowers it. All this is at 0 K, for perfectly ordered crystals, without zero-point energy, spin–orbit coupling, a Hubbard U or long-range dispersion forces. VASP gives the energies, forces and stresses, and our own optimiser moves the atoms and the cell, with the stress corrected for the finite cutoff."}, "values": {"volume_Å3_per_atom": 24.21, "density_g_per_cm3": 6.75, "formation_energy_eV_per_atom": -0.35, "band_gap_eV": 0.0, "magnetic_order": "none"}, "structure": {"cell": {"a": 3.645}, "sites": [["Y", "1a", 0, 0, 0], ["Ag", "1b", 0.5, 0.5, 0.5]], "relaxed_in": "PBE", "starting_structure": "a measured one from the Crystallography Open Database", "before_relaxation": {"space_group": "Pm-3m", "cell": {"a": 3.61}, "sites": [["Y", "1a", 0, 0, 0], ["Ag", "1b", 0.5, 0.5, 0.5]]}}, "measured": ["Measured at an unlisted temperature: a = 3.610 Å (IMD special report series 10, 303, 1964; COD 1509564). The relaxed volume is 2.9% larger."], "notes_on_the_results": {"notes": ["Relaxed YAg: space group Pm-3m, 2 atoms in the primitive cell, 24.21 Å³ per atom, 6.75 g/cm³", "Neighbours: Y has 8 Ag at 3.16 Å and 6 Y at 3.64 Å. Ag has 8 Y at 3.16 Å and 6 Ag at 3.64 Å.", "Formation energy: −0.350 eV per atom, from hcp Y (space group P6_3/mmc) and fcc Ag (space group Fm-3m).", "Magnetism: no moments. No lower state came from starting with parallel or opposed spins.", "Band gap (PBE): none, so it is a metal. The density of states at the Fermi level, averaged over about 0.1 eV, is 0.60 per eV per atom."]}, "run_times": {"this_calculation": ["VASP, PBE single point, 6 runs (light settings): from 8 s (2 atoms, 864 k-points) to 40 s (4 atoms, 432 k-points, spin-polarised) on 16 vCPUs, summing to 2.0 min.", "The learned potential PET-OMat, finite-difference Hessian to precondition DFT's relaxation, 2 runs (2 atoms): 8 to 9 s each on 4 vCPUs (AMD EPYC).", "VASP, PBE relaxation, 2 runs (2 atoms, 2 steps): 17 s (11×11×11 k-mesh) and 21 s (2,916 k-points) on 16 vCPUs (Intel Xeon).", "VASP, PBE single point with band energies (2 atoms, 11×11×11 k-mesh, bands at 91 k-points): 13 s on 16 vCPUs (Intel Xeon).", "Together these used 48 vCPU-minutes."]}}